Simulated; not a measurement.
{"formula": "PtO2", "space_group": "Pnnm", "property": "core-level shift in X-ray photoemission", "of": {"line": "O 1s", "reference": "IrO₂, in space group 136"}, "method": {"name": "r²SCAN without spin–orbit coupling, with a core electron taken out of one atom in a supercell of 48 atoms, and the valence electrons relaxed (ΔSCF). Our own script subtracts the reference crystal's result", "program": "VASP 6.6.1, with our DFT code and pydefect 0.10.1 for a charged supercell's images", "known_error": "In our tests on 16 lines of oxides with a gap, 11 shifts were 0.4 to 1.5 eV above the measured ones, by 1.1 on average, and the others, which were Ti's and those of the narrow-gap Bi₂O₂Se, were up to 0.8 below them."}, "notes": ["The hole leaves the supercell charged. The screening part includes a correction of +0.19 eV for its periodic images, with the electrons' permittivity of 13.2 to 14.1 that our DFT code gives in r²SCAN.", "Counted from the valence band's top, as the known error's measurements of such crystals are too, a shift tells as much of that top as of the atom's charge. Counted from the Fermi level, as most spectra are, the line would lie higher by up to that top's real distance from the conduction band. The top is r²SCAN's, whose error differs between kinds of state, so a small shift between two crystals with unlike tops may be the functional's.", "A positive shift is a higher binding energy than the reference's. The initial-state part is from the level's depth in the ground state, and the screening part is positive where the hole is screened less well than in the reference. Satellites, vibrations and surfaces are left out.", "The level's depth is from the crystal's own cell, and the screening part from two runs of the supercell with the same settings, with the hole and without. There the hole's atom is a species of its own, and the others may have softer PAW files.", "The reference was calculated at its measured structure.", "The remaining notes are on the crystal's structure and ground state.", "The measured crystal that matches it was made under high pressure, and may be only metastable at normal pressure."], "caution": "The crystal's structure or ground state is in some doubt; see the notes after the results.", "values": {"binding_energy_from_the_valence_band_top_eV": 529.74, "binding_energy_shift_eV": -0.26, "initial_state_part_eV": -0.71, "screening_part_eV": 0.45, "counted_from": "the valence band's top", "reference_counted_from": "the Fermi level"}, "structure": {"cell": {"a": 4.53, "b": 4.51, "c": 3.147}, "sites": [["Pt", "2a", 0, 0, 0], ["O", "4g", 0.2621, 0.3578, 0]], "relaxed_in": "r²SCAN", "starting_structure": "a measured one from the Crystallography Open Database"}, "ground_state": {"method": "r²SCAN", "program": "our DFT code", "energy_above_hull_meV_per_atom": 0, "magnetic_order": "none"}, "notes_on_the_results": {"notes": ["The remaining notes are on the crystal's structure and ground state.", "In our tests on compounds of Rh, Ir, Pd, Pt or Au with oxygen or a halogen, so narrow a gap in r²SCAN was typically 45 to 65% narrower than HSE06's, which may itself be too wide."]}, "run_times": {"this_property": ["Our DFT code, r²SCAN DFPT permittivity and Born charges with their ground state (6 atoms, 504 k-points, 2,016-point k-mesh for the field's response in a reduced basis): 1.9 min on 16 vCPUs (Intel Xeon).", "pydefect, image-charge correction: 2 s on 4 vCPUs (AMD EPYC).", "Its runs, timed or not, include those on its reference."]}}